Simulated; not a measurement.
{"formula": "RbRhTeO6", "space_group": "P312", "property": "magnetic ground state among collinear orders", "method": {"name": "r²SCAN", "program": "dft", "known_error": "On insulators without a U in our tests, it told rightly whether a magnet has a net moment or is an antiferromagnet in 124 of 135, missed measured ordered moments by 0.4 μB on average, and gave an order to 9 of 22 that really have none. Its competing phases and elements may have used any of our builds. Put on one zero, their energies agreed within 0.13 meV per atom in nine of ten, but about one magnetic run in fifty ended in another state."}, "notes": ["The moments are spins alone, and a site's is that within a sphere whose radius is about 0.4 of its atom's shortest bond. That holds only a third to three quarters of a 4d or 5d ion's spin.", "The values with spin–orbit coupling rest on a further run, with no atom moved and the spins started along c. All the others leave it out.", "The magnetic orders were compared without spin–orbit coupling, which is strong on Rh, and can change which is lowest.", "The nearest spins form triangles, whose three spins can't all be opposed. So a non-collinear order, which this search leaves out, may be lower."], "caution": "Some of these results are doubtful; see the notes after them.", "structure": {"cell": {"a": 5.2, "c": 6.361}, "sites": [["Rb", "1a", 0, 0, 0], ["Rh", "1d", "1/3", "2/3", 0.5], ["Te", "1f", "2/3", "1/3", 0.5], ["O", "6l", 0.3897, 0.0018, 0.6734]], "relaxed_in": "r²SCAN", "starting_structure": "a calculated one from the Alexandria database"}, "values": {"magnetic_order": "antiferromagnetic", "kind_of_order_is_decided_in_this_method": true, "net_moment_μB_per_formula_unit": 0.0, "site_moments_μB": {"Rh": [0.87, -0.87], "O": [0.12, -0.12]}, "with_spin_orbit": {"sizes_of_spin_moments_μB": {"Rh": 0.86}}, "without_it_on_the_same_k_points": {"sizes_of_spin_moments_μB": {"Rh": 0.87}}, "list_of_orders": [{"order": "the ground state's order (spins opposed in 2/3 of the Rh–Rh pairs at 5.20 Å and none at 6.36 Å)", "energy_meV_per_magnetic_atom": -1.9}, {"order": "spins opposed in 2/3 of the Rh–Rh pairs at 5.20 Å and all at 6.36 Å", "energy_meV_per_magnetic_atom": -1.7}, {"order": "spins opposed in 2/3 of the Rh–Rh pairs at 5.20 Å and half at 6.36 Å", "energy_meV_per_magnetic_atom": -1.5}, {"order": "spins opposed in none of the Rh–Rh pairs at 5.20 Å and all at 6.36 Å", "energy_meV_per_magnetic_atom": -0.5}, {"order": "parallel spins", "energy_meV_per_magnetic_atom": 0}]}, "ground_state": {"method": "r²SCAN", "program": "dft", "energy_above_hull_meV_per_atom": 50}, "notes_on_the_results": {"notes": ["By their coarse meshes of k-points, the list's energies can be several meV off.", "Spins are opposed in 2/3 of the Rh–Rh pairs at 5.20 Å and in none at 6.36 Å. The spins form alternating (100) layers, 4.5 Å apart.", "This is the lowest state found from six collinear starts. The list's distances and energies, per Rh, are from rougher runs with fewer k-points, on the structure relaxed from parallel spins. With the two compared states relaxed and with the full k-points, this state lies 2.5 meV per Rh below parallel spins. The list leaves out the state without moments, which lies at +359.", "Without a U, the gap in r²SCAN of a compound with moments on an open d shell can be several times too narrow."]}}